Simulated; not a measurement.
{"formula": "C12H15Cl2O4P", "space_group": "P2_1", "property": "Bader charges", "method": {"name": "r²SCAN+rVV10, with Bader's analysis of the density", "program": "our DFT code", "known_error": "In our tests on over 100 crystals, our DFT code's and VASP's mean charges of an element differed by 0.01 e in the median, and by about 0.3 e at most, in perchlorates, where our DFT code's match a calculation with all the electrons."}, "notes": ["Sites are numbered by element in the order of the structure's list, and are given only where an element's atoms differ by 0.05 e or more.", "A Bader charge is not an oxidation state: in a salt it's usually smaller, and in an alloy it also counts how the atoms share the space.", "Our own script averages the atoms' charges, and gives any maximum of the density on a bond between two like atoms of a non-metal or metalloid to those atoms.", "The remaining notes are on the crystal's structure and ground state.", "In a crystal of molecules, the gap in r²SCAN+rVV10 was typically 35 to 45% narrower than by G₀W₀ in our tests."], "values": {"mean_charges_e": {"C": 0.08, "H": 0.09, "P": 3.58, "O": -1.36, "Cl": -0.23}, "charges_of_unlike_sites_e": {"C1": -0.07, "C2": 0.03, "C3": 0.02, "C4": -0.01, "C5": 0.04, "C6": 0.05, "C7": 0.41, "C8": 0.04, "C9": -0.04, "C10": 0.08, "C11": 0.41, "C12": -0.03, "H1": 0.09, "H2": 0.07, "H3": 0.64, "H4": 0.02, "H5": 0.05, "H6": 0.09, "H7": 0.07, "H8": 0.01, "H9": 0.05, "H10": 0.09, "H11": 0.02, "H12": 0.02, "H13": 0.08, "H14": 0.0, "H15": 0.06, "O1": -1.38, "O2": -1.52, "O3": -1.16, "O4": -1.38}, "mean_basin_volumes_Å3": {"C": 9.3, "H": 6.4, "P": 3.8, "O": 16.1, "Cl": 29.7}}, "structure": {"cell": {"a": 6.932, "b": 9.623, "c": 10.419, "beta": 93.49}, "sites": [["C", "2a", 0.0147, 0, 0.3819], ["C", "2a", 0.0355, 0.5859, 0.7358], ["C", "2a", 0.0692, 0.2376, 0.0953], ["C", "2a", 0.1069, 0.1644, 0.2087], ["C", "2a", 0.1146, 0.7305, 0.9655], ["C", "2a", 0.2201, 0.5862, 0.7971], ["C", "2a", 0.2287, 0.9336, 0.6846], ["C", "2a", 0.2609, 0.6552, 0.9127], ["C", "2a", 0.311, 0.1395, 0.8234], ["C", "2a", 0.3736, 0.0502, 0.712], ["C", "2a", 0.3909, 0.1369, 0.5908], ["C", "2a", 0.4305, 0.4826, 0.2533], ["H", "2a", 0.0955, 0.4193, 0.6096], ["H", "2a", 0.18, 0.2993, 0.0537], ["H", "2a", 0.1891, 0.8412, 0.4015], ["H", "2a", 0.1722, 0.1902, 0.8006], ["H", "2a", 0.2046, 0.8768, 0.7724], ["H", "2a", 0.2509, 0.1656, 0.2553], ["H", "2a", 0.2765, 0.8614, 0.6123], ["H", "2a", 0.2956, 0.0749, 0.9086], ["H", "2a", 0.3192, 0.5611, 0.2327], ["H", "2a", 0.4047, 0.6518, 0.9591], ["H", "2a", 0.383, 0.4175, 0.3314], ["H", "2a", 0.418, 0.2204, 0.8465], ["H", "2a", 0.4514, 0.0767, 0.5144], ["H", "2a", 0.4409, 0.4177, 0.1678], ["H", "2a", 0.4799, 0.2287, 0.6103], ["P", "2a", 0.0144, 0.0988, 0.5316], ["O", "2a", 0.0388, 0.9868, 0.6419], ["O", "2a", 0.1622, 0.683, 0.4582], ["O", "2a", 0.2012, 0.9399, 0.3767], ["O", "2a", 0.2031, 0.1911, 0.5415], ["Cl", "2a", 0.1657, 0.8213, 0.107], ["Cl", "2a", 0.411, 0.5024, 0.7298]], "relaxed_in": "r²SCAN+rVV10", "starting_structure": "a measured one from the Crystallography Open Database"}, "ground_state": {"method": "r²SCAN+rVV10", "program": "our DFT code", "energy_above_hull_meV_per_atom": 179, "magnetic_order": "none"}, "notes_on_the_results": {"notes": ["The basins leave out 4% of the cell, where the density is under 0.001 electrons per bohr³.", "The remaining notes are on the crystal's structure and ground state.", "Its volume ends 7% smaller than in the measured structure from which it began. The calculation leaves out thermal and zero-point expansion."]}, "run_times": {"this_property": ["Our DFT code, r²SCAN+rVV10 single point with Bader charges (68 atoms, 60 k-points): 51 s on 16 vCPUs (AMD EPYC)."]}}